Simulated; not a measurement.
{"film": "amorphous In–Ga–Zn oxide (In:Ga:Zn = 1:1:2)", "defect": "one added H", "method": "Plane-wave PAW DFT in VASP 6.6.1, with the potentials In_d, Ga_d_GW, Zn, O and H, at 450 eV, in a periodic amorphous cell of about 72 metal atoms, made self-consistent at the one k-point (¼, ¼, ¼). Each run begins with a rough one in PBEsol, which in a charged cell gives a BRMIX warning, as it starts from neutral atoms. Every run is a single point at a structure that r²SCAN relaxed in our DFT code, in a cell that a learned potential had quenched. A defect's structure is a minimum from a search about one site. It needn't be the lowest there, nor its charge the stable one. The cell has one defect for about 100 O, and a uniform background cancels any charge. Its O are matched to the perfect film's by the least movement, which also names any vacant site, and a distance from the defect is from the nearest of that site and its H. r²SCAN and LAK are meta-GGAs, and HSE06 is a screened hybrid. A shift is a core electron's binding energy, as XPS sees it, less its element's mean in the perfect cell. An initial-state shift has no hole, and is that of the depth of r²SCAN's 1s level, for the metals too. A shift with the hole comes from the cost in total energy of taking an electron from one atom's O 1s, In 3d, Ga 2p or Zn 2p shell and out of the cell, while the valence electrons relax, without spin, and the atoms and the other core electrons are held. That cost less the 1s level's depth is set against its mean over eight O, or two atoms of that metal, drawn at random from the perfect cell, and the difference is added to the initial-state shift. A defect's cell is aligned with the perfect one on the levels of the half of the atoms that lie furthest from the defect. The atoms described are any hydroxyl's O, the nearest metal to any H on metal and, where electrons are trapped, the nearby metal or pair of metals whose spheres gain most s electrons in r²SCAN. Beside an H, those must also match the metals that hold the electrons in our DFT code. If that leaves no O or no metal, the most changed one is added, which is that within 4 Å whose 1s level the defect moves most, up or down. In, Ga and Zn count as bonded to O within 2.65, 2.35 and 2.5 Å, and to H within 2.45, 2.2 and 2.25, and H to O within 1.3.", "film's_making": "The film is modelled by 8 cubic, periodic and stoichiometric cells of 162 atoms, with no surface and no hydrogen of their own. A learned potential cooled each from a melt, at 30 K/ps from 1,900 to 700 K, at no pressure. Most compositions were cooled more slowly, but those like this one then tend to crystallise. r²SCAN relaxed the cells to zero pressure, though a cube keeps a shear stress of about 1 GPa, and aged them: it put a vacancy (neutral, and +2) or a proton at each O, or a hydride beside each metal atom, relaxed, undid that and relaxed again, and kept any form that was over 0.04 eV lower with no O–O or metal–metal bond. A wider search can still find lower ones. A sputtered or ALD film isn't made so, and its structure may differ.", "known_errors": "An initial-state shift can have the wrong sign beside a defect: in our first 450 or so defects, r²SCAN's hole added 0.4 to 1.0 eV at a hydroxyl, and took 0.3 to 1.0 eV from a metal with trapped electrons, 0.2 ± 0.1 from a hydride's metal and 0.1 ± 0.2 from an O beside a vacancy. Beside a charged defect that was alone, with no free carriers, the shifts would be roughly 0.2 eV higher for each positive charge and lower for each negative one, which can be 100% of them, and that isn't added. The few drawn atoms leave the zero of the shifts with a hole unsure by about 0.04 eV, or 8% of a shift of 0.5 eV. In five defects' cells, a cutoff of 600 eV or four k-points moved r²SCAN's shifts by at most 0.01 eV, or 2% of their mean size. Between gases, such shifts were within about 5% of those of PySCF with all electrons, though each metal had only two or three gases. No larger cell was tried, and no second code has repeated a film.", "lab_check": "Against hydroxyls' measured O 1s shifts in eight crystalline hydroxides and oxyhydroxides, r²SCAN's were 14% (0.16 eV) off on average, mostly too small, which passes our bar of 25%. LAK's and HSE06's were 12% off. In amorphous InGaZnO₄, ZnGa₂O₄ and ZnAl₂O₄, seven separations of O 1s from a metal's line, less the same in that metal's own oxide, were 92% (0.23 eV) off in r²SCAN, which misses that bar, though the sources themselves scatter by 0.1 to 0.3 eV. The shifts of metal–metal bonds in GaSe and InSe had the right sign and were 33% too small, but are too few for a test. No shift at a vacancy or a hydride was checked.", "series": "XPS shifts: added H atoms in amorphous In–Ga–Zn oxide (In:Ga:Zn = 1:1:2)", "cell": {"name": "cell 6, site 122", "atoms_with_no_defect": "In18 Ga18 Zn36 O90", "side_Å": 12.8, "film's_density_g/cm³": 5.67}, "charge": "+1", "hydrogen_is": "a hydroxyl", "atoms_within_4_Å_of_the_defect_or_described_below,_by_their_numbers_in_this_cell,_xyz_in_Å": "H 162: 0.00 0.00 0.00; O 103: -0.60 -0.50 -0.58; Zn 51: -0.76 -2.36 -0.07; Zn 69: 0.10 -0.04 -2.57; Zn 45: -2.60 0.09 -0.11; O 76: -2.05 1.13 1.43; O 129: 2.64 -0.03 0.82; Zn 54: -0.90 0.27 2.76; O 85: 1.94 2.18 -0.62; Zn 40: 2.77 0.43 -1.07; O 98: 1.93 -0.62 -2.41; O 146: 0.77 1.45 2.75; O 160: -0.34 1.89 -2.58; In 8: 2.11 -1.91 1.69; O 122: 0.81 -3.23 0.67; In 10: 2.11 2.29 1.40; O 94: 0.38 -1.25 3.19; Zn 66: -1.80 2.93 0.36; O 120: -2.82 1.87 -1.08; Ga 18: 0.83 3.08 -1.78; O 130: -3.34 -1.16 -1.47; O 80: -1.78 -3.18 1.47; O 121: -1.09 -1.12 -3.67", "about_this_form": ["The film doesn't go back once this defect is undone, so its changes include a lasting rearrangement."], "atoms": [{"line": "O 1s of atom 103", "is": "a hydroxyl's O", "neighbours_(and_how_many_O_each_metal_has)": "Zn at 1.94 Å (4 O), Zn at 2.14 Å (5 O), Zn at 2.16 Å (4 O); H at 0.967 Å", "from_the_defect_Å": 0.97, "in_the_perfect_film": "Zn at 1.89 Å (4 O), Zn at 2.04 Å (5 O), Zn at 2.09 Å (4 O), Zn at 2.10 Å (4 O)", "moved_from_there_Å": 0.35, "initial-state_shift_in_r²SCAN_eV": 1.19, "of_which_the_change_from_the_perfect_film_eV": 1.19, "shift_with_the_hole_eV": {"r²SCAN": 2.03, "LAK": 2.18, "HSE06": 2.08}}, {"line": "Zn 2p of atom 51", "is": "the most changed metal within 4 Å", "neighbours": "O at 1.90, 1.94, 1.94 and 2.02 Å; nearest metal Zn at 3.07 Å", "from_the_defect_Å": 2.49, "in_the_perfect_film": "O at 1.89, 1.91, 1.96 and 2.04 Å; nearest metal Zn at 3.03 Å", "moved_from_there_Å": 0.01, "initial-state_shift_in_r²SCAN_eV": 0.12, "of_which_the_change_from_the_perfect_film_eV": 0.29, "shift_with_the_hole_eV": {"r²SCAN": 0.18, "LAK": 0.17, "HSE06": 0.21}}], "other_atoms_within_4_Å": {"columns": "the atom (and its neighbours), its distance from the defect in Å, its initial-state shift in r²SCAN, and the change in that from the perfect film, in eV", "rows": ["Zn 69 (4 O) 2.57 -0.08 0.06", "Zn 45 (5 O) 2.60 -0.06 0.23", "O 76 (InZn3) 2.74 -0.22 0.15", "O 129 (In2Zn2) 2.77 -0.20 0.21", "Zn 54 (5 O, was 4 O) 2.92 0.09 -0.20", "O 85 (InGaZn) 2.99 0.06 0.02", "Zn 40 (4 O) 3.00 -0.36 0.16", "O 98 (GaZn2) 3.14 -0.48 0.02", "O 146 (In2Zn2) 3.20 0.07 -0.12", "O 160 (Ga2Zn) 3.22 0.14 -0.04", "In 8 (6 O) 3.31 0.20 0.08", "O 122 (In2Zn2) 3.39 0.29 0.18", "In 10 (5 O) 3.41 0.29 0.15", "O 94 (In2Zn2) 3.44 0.36 0.02", "Zn 66 (5 O) 3.46 0.09 0.11", "O 120 (GaZn3) 3.55 -0.03 0.06", "Ga 18 (4 O) 3.65 -0.08 -0.06", "O 130 (In2Zn2) 3.82 0.17 0.04", "O 80 (InGaZn2) 3.93 0.49 0.14", "O 121 (In2GaZn) 3.99 -0.03 0.09"]}, "initial-state_shifts_in_r²SCAN_of_the_cell's_89_O_other_than_a_hydroxyl's": {"mean_change_from_the_perfect_film_of_the_12_within_4_Å_eV": 0.06, "greatest_eV": {"here": 1.4, "at_the_same_sites_in_the_perfect_film": 1.36}, "number_over_+0.8_eV": {"here": 4, "at_the_same_sites_in_the_perfect_film": 3}}, "rough_addition_to_the_shifts_beside_the_defect_if_it_were_alone,_with_no_background_or_free_carriers,_as_a_point_charge_in_the_film's_calculated_static_permittivity_eV": 0.23, "mean_seconds_for_one_hole_on_16_vCPUs,_with_the_last_two_starting_from_r²SCAN's_orbitals": {"the start in PBEsol": 261, "r²SCAN": 380, "LAK": 372, "HSE06": 2552}, "run_times": ["r²SCAN ground state, with core levels and field gradients, in VASP, 2 runs (162 to 163 atoms): 528 to 575 s each on 16 vCPUs (AMD EPYC, Intel Xeon).", "single points with a core hole in r²SCAN, then LAK, then HSE06, in VASP, 2 runs (163 atoms): 3,353 to 3,780 s each on 16 vCPUs (AMD EPYC, Intel Xeon).", "LAK ground state, with core levels and field gradients, in VASP (163 atoms): 900 s on 16 vCPUs (Intel Xeon).", "HSE06 ground state, with core levels and field gradients, in VASP (163 atoms): 2,907 s on 16 vCPUs (AMD EPYC)."]}